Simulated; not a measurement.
{"formula": "Ac(CN2)Br", "space_group": "P2_1/m", "property": "orbital make-up of the electronic states", "method": {"name": "r²SCAN, with Löwdin's projections of the states", "program": "our DFT code", "known_error": "In our tests on 61 crystals, our DFT code and VASP agreed within 0.05 eV on a centre and 1 point on a share nine times in ten, but another choice of orbitals often changes a share by 10 to 60% of itself, and typically moves a centre by 0.1 eV, or by 0.3 for an early metal's d and 0.7 for a metal's p."}, "notes": ["Our DFT code projects the states on free atoms' orbitals, made orthogonal by Löwdin's method, and our own script averages over energy, so counts and shares are approximate.", "A shell's centre is the mean energy of the middle 80% of its filled states, over all its element's atoms, and its marks are the means around their 10% and 90% points. Its count includes its share of the bonds, so a formally empty shell has one too.", "What a shell has below the lowest energy that is counted, as in the 2s bands of N, O and F, is left out, so its count can be short.", "Energies are from the valence-band top, and states are counted down to −12 eV. A shell may have gaps between its marks, so its centre is a mean and needn't be a level. Weight in a distant band can pull a mark far out, and the centre too.", "The shares of the highest filled and the lowest empty state are means over any states that are degenerate with them. Those within 0.3 eV can differ, since a flatter band nearby can outweigh that state.", "The rest of the states lies in shells that aren't named, such as most elements' outer s, or in no orbital, as between the atoms. Most metals' empty p shells aren't projected on, so their neighbours' counts and shares take in part of that weight.", "The d shell of Ac is wide enough to take in part of the neighbours' states, so its weight in the filled states can be too high.", "The f shell of Ac is empty in the free atom, so its count is mixed in from other states, and its weight in the filled states depends much on the projection.", "r²SCAN puts the empty f levels of Ac too low, so their share of the lowest empty states can be too high.", "These states are calculated without spin–orbit coupling, which would split Br 4p.", "The remaining notes are on the crystal's structure and ground state.", "The gap in r²SCAN is typically 20 to 30% too narrow, by our tests."], "values": {"filled_shells": {"Ac 6d": {"electrons_per_atom": 1.2, "centre_eV": -2.98, "lower_mark_eV": -5.4, "upper_mark_eV": -0.7}, "Ac 5f": {"electrons_per_atom": 0.4, "centre_eV": -2.42, "lower_mark_eV": -5.1, "upper_mark_eV": -0.3}, "C 2p": {"electrons_per_atom": 1.9, "centre_eV": -4.44, "lower_mark_eV": -5.1, "upper_mark_eV": -3.4}, "N 2p": {"electrons_per_atom": 3.8, "centre_eV": -2.73, "lower_mark_eV": -5.3, "upper_mark_eV": -0.3}, "Br 4p": {"electrons_per_atom": 5.3, "centre_eV": -1.9, "lower_mark_eV": -3.1, "upper_mark_eV": -0.7}}, "shares_within_0.3_eV_of_the_valence_band_top_percent": {"N 2p": 84, "Br 4p": 6, "Ac 5f": 4, "Ac 6d": 2, "the rest": 3}, "shares_within_0.3_eV_of_the_conduction_band_bottom_percent": {"Ac 6d": 64, "Ac 5f": 9, "C 2p": 9, "N 2p": 6, "Br 4p": 1, "the rest": 10}, "shares_of_the_highest_filled_state_percent": {"N 2p": 88, "Ac 5f": 4, "Br 4p": 3, "Ac 6d": 1, "the rest": 4}, "shares_of_the_lowest_empty_state_percent": {"Ac 6d": 67, "Ac 5f": 10, "N 2p": 5, "C 2p": 4, "the rest": 13}}, "structure": {"cell": {"a": 5.477, "b": 4.245, "c": 8.043, "beta": 99.76}, "sites": [["Ac", "2e", 0.18, 0.25, 0.2248], ["C", "2e", 0.3458, 0.25, 0.8633], ["N", "2e", 0.1259, 0.25, 0.8831], ["N", "2e", 0.5628, 0.25, 0.8482], ["Br", "2e", 0.7404, 0.25, 0.4519]], "relaxed_in": "r²SCAN", "starting_structure": "a calculated one from the Alexandria database"}, "ground_state": {"method": "r²SCAN", "program": "our DFT code", "energy_above_hull_meV_per_atom": 0, "magnetic_order": "none"}, "run_times": {"this_property": ["Our DFT code, r²SCAN single point with density of states (10 atoms, 120 k-points, 1,001-point k-mesh for the density of states): 25 s on 16 vCPUs (Intel Xeon)."]}}